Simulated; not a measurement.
{"formula": "MnInO3", "space_group": "P6_3/mmc", "property": "dielectric response", "method": {"name": "r²SCAN+U (U = 1.7 eV on Mn) finite displacements for the vibrations and the Born charges, by forces and Berry phases, and PBEsol+U (U = 3.9 eV on Mn) perturbation theory for the electronic permittivity, at 0 K, in its magnetic order and averaged over that order's domains", "program": "dft", "known_error": "In our tests on magnetic insulators, nearly all with a U, PBEsol's electronic permittivity on its own structures was typically 17% above the measured one (17 crystals, whose mean errors ran from 5 to 40%), and in CrN, where it stood in as it does here, both permittivities were about 35% above those of one measured film."}, "notes": ["The indices and the reflectance, at normal incidence, hold well below the gap and above the vibrations, and the polarisability is by Clausius and Mossotti's relation. A single permittivity is a mean over directions, and the single index and the reflectance follow from the mean electronic permittivity. The principal indices are listed lowest first, and the birefringence is their spread.", "Tensors have x along a and y in the plane of a and b, and a Born tensor is that of the atom at its site's listed position, with a row for each direction of the field. An element's sites are numbered in the structure's order.", "The listed frequencies are harmonic, at Γ and transverse, with each degenerate set given once. Stability away from Γ wasn't calculated.", "The remaining notes are on the crystal's structure and ground state.", "Another structure of this formula, one from the Materials Project in space group P6_3cm, lies 6 meV per atom below the crystal.", "A real form can lie above another if it is made at high pressure or temperature. DFT can also misrank two forms, as r²SCAN puts rutile above anatase, and hcp Co above bcc.", "In our tests on oxides, the gap in r²SCAN with a U missed measured ones by 0.5 eV on average, and was about as often too wide as too narrow.", "r²SCAN+U can choose the wrong magnetic order, or give one to a crystal that really has none."], "caution": "Some of these results are doubtful; see the notes after them.", "values": {"static_permittivity": 20.6, "electronic_permittivity": 6.75, "ionic_permittivity": 13.9, "refractive_index": 2.6, "principal_refractive_indices": [2.556, 2.617, 2.617], "birefringence": 0.061, "reflectance_below_the_gap": 0.197, "electronic_polarisability_Å3_per_formula_unit": 9.12, "static_permittivity_tensor": [[20.0, 0, 0], [0, 20.0, 0], [0, 0, 21.8]], "electronic_permittivity_tensor": [[6.85, 0, 0], [0, 6.85, 0], [0, 0, 6.53]], "born_charges_e": [{"site": "Mn", "mean": 3.86, "tensor": [[3.74, 0, 0], [0, 3.74, 0], [0, 0, 4.09]]}, {"site": "In", "mean": 3.53, "tensor": [[3.47, 0, 0], [0, 3.47, 0], [0, 0, 3.64]]}, {"site": "O1", "mean": -2.95, "tensor": [[-3.75, 0, 0], [0, -3.75, 0], [0, 0, -1.36]]}, {"site": "O2", "mean": -2.22, "tensor": [[-1.73, 0, 0], [0, -1.73, 0], [0, 0, -3.19]]}], "infrared_active_frequencies_cm-1": [162, 163, 305, 399, 403, 505], "permittivity_that_each_adds": [3.31, 0.45, 6.46, 1.88, 0.37, 1.41], "other_optical_frequencies_cm-1": [89, 134, 164, 176, 305, 377, 385, 407, 407, 645, 665, 721], "highest_polar_longitudinal_frequency_cm-1": 677}, "measured": ["Measured on InMnO3 (hexagonal ferroelectric P6_3cm, P63cm): highest zone-centre phonon 680 cm⁻¹ (10 K, polarised Raman spectroscopy)."], "structure": {"cell": {"a": 3.403, "c": 11.599}, "sites": [["Mn", "2c", "1/3", "2/3", 0.25], ["In", "2a", 0, 0, 0], ["O", "2b", 0, 0, 0.25], ["O", "4f", "1/3", "2/3", 0.0852]], "relaxed_in": "r²SCAN+U (U = 1.7 eV on Mn)", "starting_structure": "a calculated one from the Materials Project"}, "ground_state": {"method": "r²SCAN+U", "program": "dft", "energy_above_hull_meV_per_atom": 7, "magnetic_order": "antiferromagnetic", "kind_of_order_is_decided_in_this_method": false}, "notes_on_the_results": {"notes": ["Perturbation theory here doesn't take r²SCAN with spin, so the electronic permittivity is PBEsol+U's, on the same structure. HSE06 gave no electronic permittivity. The response to a field didn't converge with the k-points of our usual mesh, and no finer one was run. So PBEsol stood in for HSE06, with a U of 3.9 eV on Mn. In our tests PBEsol+U's value was 8 to 34% above HSE06's in seven magnets, and 81% in one with a narrow gap, so it doesn't compare well with another crystal's in HSE06.", "Of the 13.9 that the ions add to the mean permittivity, 6.46 comes from the vibration at 305 cm⁻¹ (kinetic energy 81% O and 19% Mn), 3.31 from that at 162 cm⁻¹ (52% O, 37% In and 10% Mn) and 1.88 from that at 399 cm⁻¹ (85% O). The polar vibrations' mean frequency, weighted by what each adds and taken over inverse squares, is 245 cm⁻¹.", "The lowest optical vibration's kinetic energy is 87% In and 13% O, and the highest one's 81% O and 19% Mn.", "With so narrow a gap the electronic permittivity can be far off.", "Whether it has a gap depends on its magnetic state, since it is a metal in at least one other that was tried.", "The structure's symmetry forbids piezoelectricity.", "For comparison, the crystal was relaxed again and calculated wholly in PBEsol, with a U of 3.9 eV on Mn. Its volume there is 0.2% larger. That gives a mean electronic permittivity of 6.79 and a static one of 21.9, with the lowest vibration at 85 cm⁻¹. That relaxation, and any run in PBEsol with phonons or Berry phases, count in this record's times, but not in its values.", "The remaining notes are on the crystal's structure and ground state.", "The magnetic order is undecided, since the states that were compared may fill their orbitals differently.", "In rougher runs, whose k-points may differ, another magnetic order has nearly the lowest one's energy, and a gap in r²SCAN+U that is about 0.4 eV wider.", "In its magnetic order, a distortion strains the crystal by up to 0.6%, which is averaged out in the structure that is given."]}, "run_times": {"this_property": ["r²SCAN+U finite-difference Γ-point phonons with their ground state (20 atoms, 96 k-points, spin-polarised): 11 min on 16 vCPUs (AMD EPYC).", "r²SCAN+U single point with Berry-phase polarisation, 13 runs (20 atoms, 308 k-points, spin-polarised): 93 s to 4.6 min each on 16 vCPUs (AMD EPYC), summing to 38 min.", "HSE06 single point (20 atoms, 36 k-points, spin-polarised): 2.8 min on 16 vCPUs (AMD EPYC).", "HSE06 DFPT permittivity and Born charges with their ground state (20 atoms, 36 k-points, spin-polarised): 34 min on 32 vCPUs (AMD EPYC).", "PBEsol+U single point, 8 runs (20 atoms, spin-polarised): from 7 s (24 k-points, light settings) to 22 s (180 k-points) on 4 vCPUs (AMD EPYC), summing to 93 s.", "PBEsol+U single point (20 atoms, 192 k-points, spin-polarised): 11 s on 16 vCPUs (AMD EPYC).", "PBEsol+U search for the lowest filling of the orbitals, 3 runs (20 atoms, 18 k-points, spin-polarised, light settings): 5 to 6 s each on 4 vCPUs (AMD EPYC), summing to 17 s.", "PBEsol+U single point with band energies, 6 runs (20 atoms, 180 k-points, spin-polarised): from 9 s (bands at 7 k-points) to 18 s (bands at 135 k-points) on 16 vCPUs (AMD EPYC), summing to 75 s.", "PBEsol+U DFPT permittivity and Born charges with their ground state (20 atoms, 96 k-points, 960-point k-mesh for the field's response in a reduced basis, spin-polarised): 5.2 min on 32 vCPUs (AMD EPYC).", "PBEsol+U relaxation (20 atoms, 80 k-points, spin-polarised, 6 steps): 10 s on 16 vCPUs (AMD EPYC).", "PBEsol+U DFPT Γ-point phonons, permittivity and Born charges with their ground state (20 atoms, 96 k-points, 960-point k-mesh for the field's response in a reduced basis, spin-polarised): 12 min on 32 vCPUs (AMD EPYC).", "Together these used 41 vCPU-hours."]}}